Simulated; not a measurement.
{"formula": "Sr2GaTeSe5", "space_group": "Cmc2_1", "property": "electric field gradients and quadrupole couplings", "method": {"name": "r²SCAN+rVV10", "program": "dft", "known_error": "In our tests on 74 crystals, 83 quadrupole couplings of various elements lay typically 10% from the measured ones, and within 25% four times in five, though small ones can be far off."}, "notes": ["The gradients are for atoms at rest. Vzz is the tensor's principal value of largest size. A coupling is the size of eQVzz/h, for the isotope's tabulated quadrupole moment Q (Stone, IAEA, INDC(NDS)-0833, 2021). A site's number counts its element's sites in the structure's order.", "Spin–orbit coupling is left out, which can move the gradients at and beside Te. In our tests it moved some heavy elements' by next to nothing, and Bi's in Bi₂Se₃ by over half."], "caution": "Some of these results are doubtful; see the notes after them.", "structure": {"cell": {"a": 4.361, "b": 17.752, "c": 12.653}, "sites": [["Sr", "4a", 0, 0.107, 0], ["Sr", "4a", 0, 0.1302, 0.3586], ["Ga", "4a", 0, 0.4395, 0.2701], ["Te", "4a", 0, 0.2104, 0.6477], ["Se", "4a", 0, 0.0359, 0.6697], ["Se", "4a", 0, 0.2867, 0.0301], ["Se", "4a", 0, 0.3147, 0.3435], ["Se", "4a", 0, 0.3557, 0.6785], ["Se", "4a", 0, 0.4856, 0.926]], "relaxed_in": "r²SCAN+rVV10", "starting_structure": "a calculated one from the Alexandria database"}, "values": {"sites": {"Sr1": {"Vzz_1e21_V_per_m2": 2.26, "asymmetry": 0.04, "isotope": "87Sr", "quadrupole_coupling_size_MHz": 16.7, "highest_NQR_line_MHz": 2.78}, "Sr2": {"Vzz_1e21_V_per_m2": 4.04, "asymmetry": 0.22, "isotope": "87Sr", "quadrupole_coupling_size_MHz": 29.8, "highest_NQR_line_MHz": 4.95}, "Ga": {"Vzz_1e21_V_per_m2": -4.61, "asymmetry": 0.21, "Vzz_axis": "at 27° to its shortest bond (to Se)", "isotope": "69Ga", "quadrupole_coupling_size_MHz": 19.0, "highest_NQR_line_MHz": 9.59}, "Te": {"Vzz_1e21_V_per_m2": -52.6, "asymmetry": 0.02}, "Se1": {"Vzz_1e21_V_per_m2": 22.6, "asymmetry": 0.27}, "Se2": {"Vzz_1e21_V_per_m2": 39.4, "asymmetry": 0.79}, "Se3": {"Vzz_1e21_V_per_m2": 19.8, "asymmetry": 0.12}, "Se4": {"Vzz_1e21_V_per_m2": 37.3, "asymmetry": 0.02}, "Se5": {"Vzz_1e21_V_per_m2": 20.5, "asymmetry": 0.09}}}, "ground_state": {"method": "r²SCAN+rVV10", "program": "dft", "energy_above_hull_meV_per_atom": 92, "magnetic_order": "none"}, "notes_on_the_results": {"notes": ["By Löwdin's projections, Ga's p orbital along the axis of Vzz holds 0.60 electrons, and the two across it 0.58 each on average. These counts move charge from anions to cations, so they compare only between sites with like neighbours, and to about 0.03 electron. In our tests an imbalance of under 0.2 electron followed the gradient poorly.", "At Sr1, Sr2, Te, Se1, Se2, Se3, Se4 and Se5, a coarser mesh of k-points may change the gradient by up to a quarter, or by 0.04 × 10²¹ V/m² where it is small."]}, "run_times": {"this_property": ["r²SCAN+rVV10 single point with electric field gradients, 2 runs (18 atoms): 31 s (180 k-points) and 52 s (432 k-points) on 16 vCPUs (AMD EPYC).", "r²SCAN+rVV10 single point (18 atoms, 180 k-points): 45 s on 16 vCPUs (AMD EPYC).", "Together these used 34 vCPU-minutes."]}}